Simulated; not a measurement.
{"film": "amorphous InGaZnO₄ of low density (4.75 g/cm³)", "defect": "one added H", "method": "Plane-wave PAW DFT in VASP 6.6.1, with the potentials In_d, Ga_d_GW, Zn, O and H, at 450 eV, in a periodic amorphous cell of about 72 metal atoms, made self-consistent at the one k-point (¼, ¼, ¼). Each run begins with a rough one in PBEsol, which in a charged cell gives a BRMIX warning, as it starts from neutral atoms. Every run is a single point at a structure that r²SCAN relaxed in our DFT code, in a cell that a learned potential had quenched. A defect's structure is a minimum from a search about one site. It needn't be the lowest there, nor its charge the stable one. The cell has one defect for about 100 O, and a uniform background cancels any charge. Its O are matched to the perfect film's by the least movement, which also names any vacant site, and a distance from the defect is from the nearest of that site and its H. r²SCAN and LAK are meta-GGAs, and HSE06 is a screened hybrid. A quadrupole coupling, as NMR sees it, is C_Q = eQV_zz/h, where V_zz is the largest principal value in size of the electric field gradient at the nucleus, with the atoms at rest and no spin. η is that tensor's asymmetry, from 0 to 1, and near 1 the sign of C_Q means little. Q is 2.85783 for ²H, −25.58 for ¹⁷O, 772 for ¹¹⁵In, 107 for ⁷¹Ga and 122 for ⁶⁷Zn, in mb (Pyykkö, Mol. Phys. 116, 1328, 2018), the last good to 8%. The cores are frozen, so their polarisation is left out. The atoms described are any H, any hydroxyl's O, the nearest metal to any H on metal and, where electrons are trapped, the nearby metal or pair of metals whose spheres gain most s electrons in r²SCAN. Beside an H, those must also match the metals that hold the electrons in our DFT code. If that leaves no O or no metal, the most changed one is added, which is that within 4 Å whose 1s level the defect moves most, up or down. In, Ga and Zn count as bonded to O within 2.65, 2.35 and 2.5 Å, and to H within 2.45, 2.2 and 2.25, and H to O within 1.3.", "film's_making": "The film is modelled by 8 cubic, periodic and stoichiometric cells of 168 atoms, with no surface and no hydrogen of their own. A learned potential cooled each from a melt, at 10 K/ps from 1,900 to 700 K, in a swollen box that it then released, which left it less dense, with wider voids. r²SCAN relaxed the cells to zero pressure, though a cube keeps a shear stress of about 1 GPa, and aged them: it put a vacancy (neutral, and +2) or a proton at each O, or a hydride beside each metal atom, relaxed, undid that and relaxed again, and kept any form that was over 0.04 eV lower with no O–O or metal–metal bond. A wider search can still find lower ones. A sputtered or ALD film isn't made so, and its structure may differ.", "known_errors": "Against PySCF's r²SCAN with all electrons in 11 small molecules, the gradients at In, Ga and Zn were on average 10 to 12% too small with the usual potentials, and 2 to 4% with semicore ones, which free the next s and p shells. With either they were about 4% too small at O, and 3% too large at H. In four cells of amorphous InGaZnO₄, semicore potentials raised In's by 10%, Ga's by 9% and Zn's by 4%. No value here is corrected for that. In five defects' cells with the usual potentials, a cutoff of 600 eV or four k-points moved an element's in r²SCAN by under 1% on average. No larger cell was tried, and no second code has repeated a film.", "lab_check": "Against seven measured couplings of Zn, Ga and O in crystalline oxides and hydroxides, r²SCAN's median miss was 20%, which misses our bar of 15%, LAK's 20% and HSE06's 18%. r²SCAN's were 20 to 26% too small at three Ga, 43% at the one Zn, and up to 17% too large at three O. With semicore potentials, which we tried afterwards, its median miss was 18%. We found none at In or H, or in a film.", "series": "Quadrupole couplings: added H atoms in amorphous InGaZnO₄ of low density (4.75 g/cm³)", "cell": {"name": "cell 8, site 152", "atoms_with_no_defect": "In24 Ga24 Zn24 O96", "side_Å": 13.98, "film's_density_g/cm³": 4.75}, "charge": "+1", "hydrogen_is": "a hydroxyl", "atoms_within_4_Å_of_the_defect_or_described_below,_by_their_numbers_in_this_cell,_xyz_in_Å": "H 168: 0.00 0.00 0.00; O 82: 0.35 0.68 -0.60; O 97: -2.23 -0.61 0.14; Zn 52: -0.39 0.34 -2.33; Ga 25: 0.28 2.43 0.26; Zn 68: -2.42 1.24 -0.35; O 163: -0.07 -2.70 -1.06; O 149: 0.66 2.05 1.98; O 139: -0.67 -0.97 2.74; Zn 70: 0.40 0.56 3.20; O 134: -1.46 2.94 -0.13; Zn 65: -2.37 -1.19 1.95; O 86: -2.14 1.22 -2.36; Ga 44: 1.67 -2.97 -0.69; O 165: 1.94 -2.90 1.18; In 4: 0.41 -2.73 2.71; O 131: 1.47 3.58 -0.54; In 10: -3.35 -1.89 -1.03", "about_this_form": ["The film doesn't go back once this defect is undone, so its changes include a lasting rearrangement."], "nuclei": [{"nucleus": "²H of atom 168", "is": "a hydroxyl's H", "neighbours_(and_how_many_O_each_metal_has)": "nearest O at 0.972 and 2.32 Å; its O has Zn at 1.91 Å (3 O), Ga at 1.95 Å (4 O)", "C_Q_MHz": {"r²SCAN": 0.279, "LAK": 0.28, "HSE06": 0.281}, "η": {"r²SCAN": 0.07, "LAK": 0.07, "HSE06": 0.07}}, {"nucleus": "¹⁷O of atom 82", "is": "a hydroxyl's O", "neighbours_(and_how_many_O_each_metal_has)": "Zn at 1.91 Å (3 O), Ga at 1.95 Å (4 O); H at 0.972 Å", "from_the_defect_Å": 0.97, "in_the_perfect_film": "Zn at 1.84 Å (3 O), Ga at 1.86 Å (4 O), Zn at 2.00 Å (4 O)", "moved_from_there_Å": 0.04, "in_the_perfect_film_in_r²SCAN": {"C_Q_MHz": 4.78, "η": 0.51}, "C_Q_MHz": {"r²SCAN": 7.0, "LAK": 6.92, "HSE06": 7.02}, "η": {"r²SCAN": 0.76, "LAK": 0.84, "HSE06": 0.76}}, {"nucleus": "⁶⁷Zn of atom 65", "is": "the most changed metal within 4 Å", "neighbours": "O at 1.89, 1.91 and 1.93 Å; nearest metal In at 3.22 Å", "from_the_defect_Å": 3.29, "in_the_perfect_film": "O at 1.89, 1.89, 2.00 and 2.10 Å; nearest metal Zn at 3.02 Å", "moved_from_there_Å": 2.51, "in_the_perfect_film_in_r²SCAN": {"C_Q_MHz": -21.2, "η": 0.71}, "C_Q_MHz": {"r²SCAN": 49.8, "LAK": 50.6, "HSE06": 50.5}, "η": {"r²SCAN": 0.18, "LAK": 0.17, "HSE06": 0.2}}], "other_atoms_within_4_Å": {"columns": "the atom (and its neighbours), its distance from the defect in Å, C_Q in MHz in the perfect film in r²SCAN, the same here in r²SCAN, LAK and HSE06, and η here in r²SCAN", "rows": ["O 97 (InZn2) 2.32 5.00 4.52 4.17 4.72 0.24", "Zn 52 (3 O) 2.38 50.3 45.3 45.7 46.0 0.48", "Ga 25 (4 O) 2.46 9.4 20.4 20.6 21.3 0.67", "Zn 68 (4 O) 2.74 28.7 25.3 25.6 25.6 0.36", "O 163 (Ga2, was Ga2Zn) 2.90 4.94 5.63 5.25 5.81 0.91", "O 149 (GaZn2) 2.92 5.24 5.79 5.34 5.92 0.53", "O 139 (InZn2) 2.98 4.97 5.69 5.23 5.93 0.11", "Zn 70 (4 O) 3.27 18.7 16.4 16.7 16.9 0.86", "O 134 (Ga2Zn) 3.28 -5.07 -4.96 -4.70 -5.18 0.93", "O 86 (InGaZn2) 3.41 -2.19 -1.70 -1.63 -1.77 0.87", "Ga 44 (4 O) 3.48 -19.4 -22.9 -22.9 -24.3 0.68", "O 165 (InGa2) 3.68 5.75 6.14 5.69 6.32 0.34", "In 4 (5 O) 3.87 224 -201 -198 -211 0.88", "O 131 (InGaZn) 3.91 6.10 6.18 5.68 6.38 0.33", "In 10 (4 O) 3.98 -116 -92 -90 -95 0.54"]}, "run_times": ["r²SCAN ground state, with core levels and field gradients, in VASP, 2 runs (168 to 169 atoms): 868 to 2,133 s each on 16 vCPUs (AMD EPYC).", "LAK ground state, with core levels and field gradients, in VASP (169 atoms): 2,086 s on 16 vCPUs (Intel Xeon).", "HSE06 ground state, with core levels and field gradients, in VASP (169 atoms): 4,421 s on 16 vCPUs (Intel Xeon)."]}